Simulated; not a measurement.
{"formula": "Hf2Pd2InBi", "space_group": "I-42d", "property": "electric field gradients and quadrupole couplings", "method": {"name": "r²SCAN", "program": "dft", "known_error": "In our tests on 74 crystals, 83 quadrupole couplings of various elements lay typically 10% from the measured ones, and within 25% four times in five, though small ones can be far off."}, "notes": ["The gradients are for atoms at rest. Vzz is the tensor's principal value of largest size. A coupling is the size of eQVzz/h, for the isotope's tabulated quadrupole moment Q (Stone, IAEA, INDC(NDS)-0833, 2021, and for Bi arXiv:2503.19488). The gradients are calculated with harder PAW data than usual, which can change the gradients at elements other than Bi by about a tenth.", "Spin–orbit coupling is left out, which can move the gradients at and beside Hf, In and Bi. In our tests it moved some heavy elements' by next to nothing, and Bi's in Bi₂Se₃ by over half.", "The remaining notes are on the crystal's structure and ground state.", "Without spin–orbit coupling, the gap in r²SCAN of a compound of Pb, Bi or Po can be far wider than the real one, as it is in PbTe and Bi₂Te₃."], "caution": "Some of these results are doubtful; see the notes after them.", "structure": {"cell": {"a": 6.383, "c": 12.807}, "sites": [["Hf", "8c", 0, 0, 0.2441], ["Pd", "8d", 0.2478, 0.25, 0.125], ["In", "4a", 0, 0, 0], ["Bi", "4b", 0, 0, 0.5]], "relaxed_in": "r²SCAN", "starting_structure": "a calculated one from the Open Quantum Materials Database"}, "values": {"sites": {"Hf": {"Vzz_1e21_V_per_m2": -8.78, "asymmetry": 0.98, "isotope": "177Hf", "quadrupole_coupling_size_MHz": 715, "highest_NQR_line_MHz": 137}, "Pd": {"Vzz_1e21_V_per_m2": null}, "In": {"Vzz_1e21_V_per_m2": -1.58, "asymmetry": 0.0, "isotope": "115In", "quadrupole_coupling_size_MHz": 29.4, "highest_NQR_line_MHz": 4.91}, "Bi": {"Vzz_1e21_V_per_m2": 6.31, "asymmetry": 0.0, "Vzz_axis": "along c", "isotope": "209Bi", "quadrupole_coupling_size_MHz": 64.4, "highest_NQR_line_MHz": 10.7}}}, "ground_state": {"method": "r²SCAN", "program": "dft", "energy_above_hull_meV_per_atom": 0, "magnetic_order": "none"}, "notes_on_the_results": {"notes": ["In 10²¹ V/m², Vzz comes out as −7.5 (asymmetry 0.84) at Pd. That isn't given as a value, since it's what is left of large parts that cancel, on which our codes have disagreed.", "By Löwdin's projections, Bi's p orbital along the axis of Vzz holds 1.22 electrons, and the two across it 1.22 each on average. These counts move charge from anions to cations, so they compare only between sites with like neighbours, and to about 0.03 electron. In our tests an imbalance of under 0.2 electron followed the gradient poorly.", "Where the asymmetry is near 1, Vzz's sign and axis say little."]}, "run_times": {"this_property": ["r²SCAN single point with electric field gradients (12 atoms, 147 k-points, 800 eV cutoff): 72 s on 4 vCPUs (AMD EPYC).", "r²SCAN single point (12 atoms, 147 k-points): 36 s on 4 vCPUs (AMD EPYC).", "Together these used 7.2 vCPU-minutes."]}}